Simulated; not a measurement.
{"formula": "Mg4GeSi", "space_group": "P4/mmm", "property": "Seebeck coefficient against doping and temperature", "of": {"carriers": "holes"}, "method": {"name": "Boltzmann equation at a constant relaxation time, on HSE06's bands with spin–orbit coupling, as our own script fitted them to its levels and r²SCAN's", "program": "The DFT code and BoltzTraP2 26.3.1", "known_error": "In our tests on 16 doped crystals with gaps under 1 eV in r²SCAN, it missed 66 measured coefficients by 20 μV/K in the median, and nine in ten by under 70."}, "notes": ["BoltzTraP2 interpolated the bands from 411 k-points that symmetry leaves distinct, and misses further points near the edges by about 1 meV.", "The undoped values hang on the gap, and the coefficient above all on the assumption that electrons and holes have the same relaxation time. At 300 K they hold only for a perfect crystal, since a real one's defects can outnumber so few carriers.", "Each mass is that of one parabolic band with as many holes and the same conductivity or Seebeck coefficient. Those are of the holes alone, and count the undoped crystal's own among them.", "The values without an axis are for grains of all orientations side by side.", "While one sign of carrier conducts, the coefficient depends on how the relaxation time changes with energy, and not on its length. The second set of values has scattering in proportion to the density of states, which in doped crystals missed measurements by more, nearly always falling short, and sometimes had the wrong sign.", "The highest power factor is sought among the dopings of 10¹⁷ to 10²¹ per cm³ that give the coefficient the carriers' own sign, and leave the Fermi level within 0.5 eV of the gap.", "Doping only moves the Fermi level in the static crystal's bands, which is crude at 10²¹ per cm³. Phonon drag and polarons are left out, and whether the crystal can be so doped or so heated isn't calculated."], "caution": "The crystal's structure or ground state is in some doubt; see the notes after the results.", "values": {"net_doping_per_cm3": [1e+18, 1e+19, 1e+20, 1e+21], "seebeck_coefficient_microvolt_per_K": {"300 K": [527, 333, 160, 45], "600 K": [278, 425, 242, 86], "900 K": [32, 265, 290, 120]}, "seebeck_coefficient_with_scattering_by_density_of_states_microvolt_per_K": {"300 K": [430, 244, 106, 30], "600 K": [-210, 305, 184, 58], "900 K": [-196, -76, 216, 83]}, "seebeck_coefficient_by_axis_microvolt_per_K": {"a": {"300 K": [528, 334, 161, 46], "600 K": [294, 426, 243, 86], "900 K": [35, 269, 290, 120]}, "c": {"300 K": [526, 332, 159, 45], "600 K": [249, 423, 242, 86], "900 K": [27, 258, 288, 119]}}, "conductivity_over_relaxation_time_1e18_per_ohm_m_s": {"300 K": [0.065, 0.66, 6.6, 64], "600 K": [0.13, 0.66, 6.5, 63], "900 K": [0.85, 1.0, 6.5, 62]}, "conductivity_over_relaxation_time_by_axis_1e18_per_ohm_m_s": {"a": {"300 K": [0.065, 0.65, 6.5, 64], "600 K": [0.12, 0.66, 6.5, 63], "900 K": [0.83, 1.0, 6.4, 62]}, "c": {"300 K": [0.067, 0.67, 6.7, 64], "600 K": [0.13, 0.67, 6.6, 64], "900 K": [0.88, 1.1, 6.5, 62]}}, "undoped_seebeck_coefficient_microvolt_per_K": {"300 K": -113, "600 K": -16, "900 K": -1}, "undoped_seebeck_coefficient_with_scattering_by_density_of_states_microvolt_per_K": {"300 K": -611, "600 K": -308, "900 K": -202}, "undoped_seebeck_coefficient_by_axis_microvolt_per_K": {"a": {"300 K": -55, "600 K": 0, "900 K": 1}, "c": {"300 K": -201, "600 K": -44, "900 K": -6}}, "undoped_conductivity_over_relaxation_time_1e18_per_ohm_m_s": {"300 K": 0.00075, "600 K": 0.12, "900 K": 0.85}, "undoped_conductivity_over_relaxation_time_by_axis_1e18_per_ohm_m_s": {"a": {"300 K": 0.00068, "600 K": 0.11, "900 K": 0.83}, "c": {"300 K": 0.00089, "600 K": 0.13, "900 K": 0.89}}, "undoped_carriers_of_each_sign_per_cm3": {"300 K": 4300000000000000.0, "600 K": 7.2e+17, "900 K": 5.7e+18}, "fermi_level_below_the_valence_band_top_eV": {"300 K": [-0.08, -0.02, 0.06, 0.26], "600 K": [-0.21, -0.11, 0.02, 0.25], "900 K": [-0.26, -0.21, -0.03, 0.23]}, "conductivity_mass_in_electron_masses": {"300 K": [0.43, 0.43, 0.43, 0.44], "600 K": [0.43, 0.43, 0.43, 0.45], "900 K": [0.44, 0.44, 0.44, 0.45]}, "seebeck_mass_in_electron_masses": {"300 K": [1.3, 1.3, 1.4, 1.5], "600 K": [1.5, 1.5, 1.5, 1.5], "900 K": [1.5, 1.5, 1.5, 1.5]}, "highest_power_factor_over_relaxation_time_1e10_W_per_m_K2_s": {"300 K": 18, "600 K": 51, "900 K": 91}, "doping_at_that_power_factor_per_cm3": {"300 K": 2e+20, "600 K": 4e+20, "900 K": 7e+20}, "seebeck_coefficient_at_that_power_factor_microvolt_per_K": {"300 K": 119, "600 K": 133, "900 K": 140}, "gap_of_these_bands_eV": 0.39}, "structure": {"cell": {"a": 4.491, "c": 6.352}, "sites": [["Mg", "4i", 0, 0.5, 0.2507], ["Ge", "1a", 0, 0, 0], ["Si", "1d", 0.5, 0.5, 0.5]], "relaxed_in": "r²SCAN", "starting_structure": "a calculated one from the Open Quantum Materials Database"}, "ground_state": {"method": "r²SCAN", "program": "dft", "energy_above_hull_meV_per_atom": 0, "magnetic_order": "none"}, "notes_on_the_results": {"notes": ["The bands are r²SCAN's, corrected by a fit to HSE06's own levels at 44 k-points. Near the edges the fit misses a point that is left out of it by about 3 meV, on average.", "The bands have a gap of 0.39 eV, against a gap of 0.29 eV in r²SCAN with spin–orbit coupling.", "Within 0.3 eV of their top, the valence bands have maxima at Γ (one valley, shared by 2 bands) and at Γ (one valley, 0.13 eV lower).", "The undoped crystal's own electrons and holes change the coefficient by 10 μV/K or more up to 10¹⁸ per cm³ at 600 K and up to 10¹⁹ at 900 K, and the second set's often at heavier doping and lower temperature too. Those values hang on the gap, and on giving electrons and holes the same relaxation time.", "The remaining notes are on the crystal's structure and ground state.", "In r²SCAN, a gap as narrow as this crystal's is often half the real one, or less."]}, "run_times": {"this_property": ["r²SCAN+SOC single point with band energies, 4 runs (6 atoms, 150 k-points): from 6 s (bands at 40 k-points) to 15 s (bands at 206 k-points) on 16 vCPUs (AMD EPYC), summing to 42 s.", "r²SCAN+SOC single point with band energies, 2 runs (6 atoms, 150 k-points, bands at 12 k-points): 13 to 15 s each on 4 vCPUs.", "Gaussian-process model of a hybrid's correction to the bands, 3 runs: 1 to 2 s each on 4 vCPUs (Intel Xeon), summing to 5 s.", "HSE06+SOC single point with band energies, 2 runs (6 atoms, 75 k-points, light settings): 35 s (bands at 14 k-points) and 36 s (bands at 18 k-points) on 16 vCPUs (AMD EPYC).", "BoltzTraP2, band interpolation and Boltzmann transport (6 atoms, 8 bands, 411 irreducible k-points): 13 s on 4 vCPUs (Intel Xeon).", "BoltzTraP2, band interpolation and search for valleys (6 atoms, 8 bands, 411 irreducible k-points): 13 s on 4 vCPUs (Intel Xeon).", "Together these used 34 vCPU-minutes."]}}